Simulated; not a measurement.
{"formula": "Rb3LiNp3S8", "space_group": "R-3m", "property": "effective masses", "method": {"name": "r²SCAN+rVV10 without spin–orbit coupling or phonons, as the bare bands' conductivity masses, averaged over each edge's carriers at 300 K", "program": "The DFT code and BoltzTraP2 26.3.1"}, "notes": ["A carrier's mass is the harmonic mean over directions.", "The distance to the next band is the least at one k-point, among the states within 0.1 eV of the edge.", "The masses are averaged over magnetic domains.", "The moments are held in their order, which a real crystal may have lost at 300 K. Another order, even of nearly the same energy, can halve or double a heavy mass.", "In reality an actinide's 5f bands are much changed by spin–orbit coupling and by correlation, which are left out, so the figures for any edge that is made of them are only a rough guide.", "The remaining notes are on the crystal's structure and ground state.", "A partly filled 5f shell has several states in r²SCAN, and a calculation can end in one that is up to 0.1 eV per atom above the lowest, with another gap and another ranking of the magnetic orders.", "The ground state's moments on neptunium are the spins alone, without the orbital moments that spin–orbit coupling brings. The real moments on neptunium, and their order, may be quite different, or they may vanish.", "r²SCAN puts the filled 5f levels of neptunium too high and the empty ones too low, so the real gap may be much wider than r²SCAN's.", "With spin–orbit coupling a gap in r²SCAN+rVV10 is usually too narrow, so it needn't be nearer the real one than the gap without.", "r²SCAN+rVV10 can choose the wrong magnetic order, or give one to a crystal that really has none."], "caution": "Some of these results are doubtful; see the notes after them.", "structure": {"cell": {"a": 8.037, "c": 22.838}, "sites": [["Rb", "9d", 0.5, 0, 0.5], ["Li", "3a", 0, 0, 0], ["Np", "9e", 0.5, 0, 0], ["S", "6c", 0, 0, 0.2675], ["S", "18h", 0.1606, 0.8394, 0.6049]], "relaxed_in": "r²SCAN+rVV10", "starting_structure": "a calculated one from the Alexandria database"}, "values": {"electron_mass_mₑ": 6.1, "electron_masses_by_direction_mₑ": {"in the ab plane": 4.3, "along c": 47}, "electron_density_of_states_mass_mₑ": 6.2, "effective_density_of_conduction_states_at_300_K_per_cm3": 3.9e+20, "distance_to_the_next_conduction_band_of_its_spin_eV": 0.06, "hole_mass_mₑ": 8.1, "hole_masses_by_direction_mₑ": {"in the ab plane": 6.3, "along c": 19}, "hole_density_of_states_mass_mₑ": 6.0, "effective_density_of_valence_states_at_300_K_per_cm3": 3.7e+20, "distance_to_the_next_valence_band_of_its_spin_eV": 0.02}, "ground_state": {"method": "r²SCAN+rVV10", "program": "dft", "energy_above_hull_meV_per_atom": 54, "magnetic_order": "antiferromagnetic"}, "notes_on_the_results": {"notes": ["The gap of these bands, 1.09 eV, is well under HSE06's, 2.29, so their edges may be other states than the real ones, or have other shapes.", "The magnetic cell is twice as large as the crystal's primitive cell. That folds the bands, so the next band can be the same one, brought from another wavevector.", "The remaining notes are on the crystal's structure and ground state.", "In its magnetic order, a distortion strains the crystal by up to 0.2% and shifts atoms by up to 0.01 Å, which is averaged out in the structure that is given."], "on_the_method": {"known_error": "We have no test on magnets or on bands as narrow as its electrons' and holes', whose masses depend strongly on the functional, and whose real carriers often hop as small polarons."}}, "run_times": {"this_property": ["r²SCAN+rVV10 single point with band energies, 5 runs (30 atoms, 60 k-points, spin-polarised): from 25 min (bands at 24 k-points) to 45 min (bands at 320 k-points) on 16 vCPUs (Intel Xeon), summing to 2.9 h.", "BoltzTraP2, band interpolation and Boltzmann transport (30 atoms, 34 bands, 205 irreducible k-points): 5 s on 4 vCPUs (AMD EPYC).", "Together these used 46 vCPU-hours."]}}